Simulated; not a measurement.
{"formula": "P2N6H10S", "space_group": "P2_1/c", "property": "point defect", "of": {"defect": "S vacancy"}, "method": {"name": "HSE06 supercell at one k-point, with the atoms held where r²SCAN+rVV10 left them after a search in PBEsol, and corrected for its size", "program": "VASP 6.6.1, with our DFT code for the band gap and the permittivities, and pydefect 0.10.1 for the correction", "known_error": "Seven anion vacancies' levels were 0.5 eV from measured ones on average."}, "notes": ["Charges from +2 to −2 were calculated, in a supercell of 152 atoms whose images lie 11.7 Å apart. There, at one mean-value k-point, away from Γ, VASP relaxed ten defect structures with PBEsol, and then, with r²SCAN+rVV10, the best at each charge that the defect held. A relaxation stops, often at its first step in the second functional, once it is predicted to gain under 4 meV more in the first or 8 meV in the second, and that gain is counted. One that runs out of steps may have up to 50 meV left. The size correction (after Kumagai and Oba) uses a static permittivity of 4.4 to 6.3 by axis.", "Only the nearest neighbours are listed, so longer bonds may be left out.", "The remaining notes are on the crystal's structure and ground state.", "In a crystal of molecules, the gap in r²SCAN+rVV10 was typically 35 to 45% narrower than by G₀W₀ in our tests."], "caution": "Some of these results are doubtful; see the notes after them.", "structure": {"cell": {"a": 9.954, "b": 7.555, "c": 9.862, "beta": 107.38}, "sites": [["P", "4e", 0.1345, 0.0851, 0.2152], ["P", "4e", 0.3074, 0.6985, 0.6583], ["N", "4e", 0.0125, 0.5631, 0.2424], ["N", "4e", 0.0803, 0.2203, 0.0761], ["N", "4e", 0.1689, 0.6159, 0.6813], ["N", "4e", 0.2995, 0.5895, 0.1267], ["N", "4e", 0.339, 0.6026, 0.523], ["N", "4e", 0.4389, 0.6881, 0.8076], ["H", "4e", -0.0053, 0.1758, -0.0031], ["H", "4e", 0.0186, 0.0389, 0.6769], ["H", "4e", 0.0581, 0.6766, 0.2208], ["H", "4e", 0.1569, 0.242, 0.5329], ["H", "4e", 0.2691, 0.542, 0.0261], ["H", "4e", 0.263, 0.5242, 0.4601], ["H", "4e", 0.2971, 0.4998, 0.2027], ["H", "4e", 0.3993, 0.6631, 0.4693], ["H", "4e", 0.4516, 0.5649, 0.8517], ["H", "4e", 0.4687, 0.2347, 0.7032], ["S", "4e", 0.2975, 0.2078, 0.3538]], "relaxed_in": "r²SCAN+rVV10", "starting_structure": "a calculated one from the Materials Project"}, "values": {"host_band_gap_eV": 5.65, "stable_charges": [2, 1, 0, -1], "transition_levels": [{"charges": "+2/+1", "above_valence_band_eV": 1.04, "below_conduction_band_eV": 4.61}, {"charges": "+1/0", "above_valence_band_eV": 1.25, "below_conduction_band_eV": 4.4}, {"charges": "0/-1", "above_valence_band_eV": 5.5, "below_conduction_band_eV": 0.15}]}, "ground_state": {"method": "r²SCAN+rVV10", "program": "our DFT code", "energy_above_hull_meV_per_atom": 0, "magnetic_order": "none"}, "notes_on_the_results": {"notes": ["VASP then ran HSE06 on five of the defect's structures and on the perfect cell, with the atoms held. Those are the states that were stable in r²SCAN or might become so, and the hybrid hasn't tested any other charge. The valence-band top is the perfect cell's highest level, moved by r²SCAN's step from its k-point to the true top, and the gap of 5.7 eV is HSE06's by our DFT code.", "As the Fermi level rises through the gap, the defect's charge goes from +2 to +1, then 0, then −1. (+2/+1) lies 1.04 eV above the valence-band top and 4.61 eV below the conduction-band bottom. (+1/0) lies 1.25 eV above the valence-band top and 4.40 eV below the conduction-band bottom. (0/−1) lies 5.50 eV above the valence-band top and 0.15 eV below the conduction-band bottom.", "Counting from the valence-band top, the study from r²SCAN+rVV10's energies, in the same gap, has (+2/+1) at 0.97 eV; (+1/0) at 1.30 eV; (0/−1) at 5.29 eV.", "At a charge of +2, its nearest P (at first 2.01 Å away) moves about 0.35 Å outwards. At a charge of +1, with one unpaired electron and 82% of the atoms' spin on one P and two N, its nearest P (at first 2.01 Å away) moves about 0.05 Å outwards. At a charge of 0, its nearest P (at first 2.01 Å away) moves about 0.15 Å inwards. At a charge of −1, with one unpaired electron and 49% of the atoms' spin on four N, one H atom nearby moves 1.7 Å towards the site, and then has 1 N at 1.03 Å, while one other H atom moves 1.0 Å towards the site.", "At a charge of −1, HSE06 leaves a force of 0.8 eV/Å, net of any in the perfect cell, on an atom, so that state might gain up to some tenths of an eV by relaxing.", "The charge +1 is stable by only 0.10 eV, which is within this method's error, so it may not be stable at all. In the study in r²SCAN, the last electron at a charge of −1 is bound hardly more deeply, if at all, than one that traps itself in the perfect crystal, which gains 1.17 eV with its self-interaction avoided. So it may belong or pass to the host, and that charge may not be stable. HSE06 often makes so wide a gap too narrow, by a few tenths of an eV or, in the widest, by over 2 eV, so levels may lie further from one edge or both than is given, and one just inside the true gap may be missed."]}, "run_times": {"this_property": ["Our DFT code, r²SCAN single point, 2 runs (76 atoms): 9 s (18 k-points) and 29 s (60 k-points) on 16 vCPUs (Intel Xeon).", "Our DFT code, r²SCAN single point with band energies, 3 runs (76 atoms): from 8 s (18 k-points, bands at 5 k-points) to 42 s (18 k-points, bands at 68 k-points) on 16 vCPUs, summing to 73 s.", "Our DFT code, HSE06 single point (76 atoms, 8 k-points): 89 s on 32 vCPUs (Intel Xeon).", "Our DFT code, r²SCAN DFPT Γ-point phonons, permittivity and Born charges with their ground state (76 atoms, 18 k-points, further k-points of its own for the field's response): 4.8 min on 16 vCPUs (Intel Xeon).", "pydefect, finite-size charge corrections, 24 runs: 2 to 4 s each on 4 vCPUs, summing to 59 s.", "Its runs, timed or not, include those on the perfect crystal, and the semilocal search for the defect's structures."]}}